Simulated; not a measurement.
{"formula": "Ni2Pt", "space_group": "Cmcm", "property": "phonon-limited electrical resistivity", "method": {"name": "Harmonic phonons and their coupling to each spin's electrons by linear response in PBEsol, without spin–orbit coupling, and then the Boltzmann equation with the spins held in the ground state's order, whose result our own script scales to the converged plasma energies", "program": "dft", "known_error": "It leaves out magnons and disorder of the spins, and in our tests it gave 0.24 to 0.79 times the measured resistivities of seven magnets that are ordered at 300 K, and Fe's current a polarisation of 21%, against 77% measured in a film (arXiv:2412.20531)."}, "notes": ["Ni and Pt are ordered here on sites with like surroundings, over which a real sample may mix them at random. The resistivity is the ordered model's. Scattering by disorder is left out, and can far outweigh the phonons', so the disordered alloy's may be many times higher.", "The mesh of phonons stands for a supercell 11 Å wide.", "The resistivity that is given without an axis is the inverse of the conductivity's mean over directions, any mean free path is a mean too, and each plasma energy a root mean square.", "The current is shared between the spins by Ziman's formula, as if only phonons scattered, and no collision flipped a spin.", "Magnons and disorder of the spins are left out. They add to the resistivity and mix the two spins' currents, the more so the nearer the ordering temperature is, which isn't calculated here. Spin–orbit coupling, which mixes the spins, is left out too, and may matter with Pt.", "A magnet's phonons are interpolated plainly, with no correction from the mesh for the Fermi surface, which can put λ a fifth or more off.", "These numbers are for spins that are held in order, which can itself make directions differ. If the real crystal orders only below 300 K, or not at all, then at 300 K its current isn't polarised, and any disordered moments may scatter more than the phonons do.", "It's in PBEsol since we don't run r²SCAN's linear response on magnets.", "The remaining notes are on the crystal's structure and ground state.", "r²SCAN can give a metal moments that are too large, or that the real one lacks, and can choose the wrong order."], "caution": "Some of these results are doubtful; see the notes after them.", "values": {"resistivity_300K_microohm_cm": 4.3, "resistivity_by_axis_300K_microohm_cm": {"a": 3.4, "b": 4.8, "c": 4.9}, "current_weighted_mean_free_path_300K_nm": 43, "currents_spin_polarisation_towards_the_majority_percent": 68, "largest_size_of_that_polarisation_along_any_direction_percent": 72, "carriers_by_spin": {"majority": {"plasma_energy_eV": 3.9, "states_at_fermi_level_per_eV_per_atom": 0.19, "electron_phonon_coupling_lambda": 0.075, "transport_electron_phonon_coupling": 0.074}, "minority": {"plasma_energy_eV": 4.0, "states_at_fermi_level_per_eV_per_atom": 1.29, "electron_phonon_coupling_lambda": 0.39, "transport_electron_phonon_coupling": 0.42}}}, "structure": {"cell": {"a": 3.616, "b": 11.018, "c": 3.703}, "sites": [["Ni", "4c", 0, 0.0881, 0.25], ["Ni", "4c", 0, 0.749, 0.25], ["Pt", "4c", 0, 0.4113, 0.25]], "relaxed_in": "r²SCAN", "starting_structure": "a calculated one from the Alexandria database"}, "ground_state": {"method": "r²SCAN", "program": "dft", "energy_above_hull_meV_per_atom": 7, "magnetic_order": "ferromagnetic"}, "notes_on_the_results": {"notes": ["The values aren't for the structure given, but for the one to which it relaxes again in PBEsol, where its volume is 1.8% smaller. The moments within its atoms' spheres are 16% below the ground state's, and its net moment is 1.74 μB per formula unit, against the ground state's 1.98.", "Any mean free path isn't scaled to the converged plasma energies, and its convergence wasn't checked. With an eighth of the points on the mesh for the Fermi surface, the resistivity differs by up to 5%. For any spin that carries much of the current, the full mesh's density of states is within 3% of the converged one. The phonons' own mesh wasn't refined. At q = (0, 0, 0.5), q = (0, 1, 0.5) and q = (0.5, 0.5, 0.5) in the reciprocal axes of the cell that is given, where a distortion would double the primitive cell, the phonons are merely interpolated, so an instability there could be missed."]}, "run_times": {"this_property": ["PBEsol single point, 2 runs (6 atoms, spin-polarised): 6 s (144 k-points) and 18 s (1,200 k-points) on 4 vCPUs (Intel Xeon).", "PBEsol relaxation (6 atoms, 480 k-points, spin-polarised, 6 steps): 16 s on 4 vCPUs (Intel Xeon).", "PBEsol DFPT electron–phonon coupling with its ground state and Boltzmann resistivity (6 atoms, 972 k-points, 36-point q-mesh, 18,432-point fine k- and q-mesh, spin-polarised): 72 min on 60 vCPUs (AMD EPYC).", "Together these used 72 vCPU-hours."]}}